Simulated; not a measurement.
{"series": "Guests put into the same voids of amorphous NbN, in which only the guest changes", "guest": "Ag", "host": "amorphous NbN", "what": "One extra Ag atom, put in turn into each cell's roomiest void and the roomiest that lies 4.5 Å or more from that, and the lowest way that was found out of the place in which it comes to rest. That can be the site of a host atom, which it has pushed away. These are single hops, often uphill or with neighbours moving too, and not a path across the film.", "method": "Plane-wave PAW DFT in our DFT code, in neutral cells at the host's own lattice, with a Gaussian smearing of 0.1 eV and no vibrational terms. r²SCAN relaxed the atoms to about 0.025 eV/Å, and ran climbing-image elastic bands to 0.06, at the one k-point (¼, ¼, ¼) and without the program's default test that a top has only one unstable direction. Its energies are single points with a search for lower electronic states, on a shifted 2×2×2 mesh, with a smooth cutoff centred on 510 eV, and are extrapolated to no smearing. PBEsol and RPBE have the same structures, scaled to the host's volume in that functional, with no relaxation or search of their own, so a very low barrier can come out negative. They start from r²SCAN's state, or for a foreign guest from V to Ni afresh, with a moment on it.", "search": "The learned potential PET-MAD-S 1.6 let the guest fall, up to six times, to any lower state that it found within 2 Å or behind a barrier under 0.3 eV. It then pulled it in up to 16 directions until it rested in a well 2 Å or more away, and relaxed up to six of those paths. r²SCAN ran up to four of the lowest. From r²SCAN's start, another learned potential then made bands to up to 32 points around the guest, and r²SCAN ran up to three of the lowest. Where r²SCAN met a lower start, both searches proposed again from there, for up to six rounds in all. r²SCAN's lowest band from the last start that moves the guest 1.8 Å or more is given, with any that ends in a well preferred.", "definitions": "The solution energy is the cell's with the guest, less the host's and that of an atom of the guest's element. Where the host relaxed to a lower state once the guest was taken out, that state is the reference (host_settled_by_eV). The barrier is the path's top over its start, and the top over the element is the sum of those two. Any settling of the glass along the path counts in its top and end. An element's reference is its crystal, relaxed in each functional: face-centred cubic Ag. A rate is (kT/h) exp(−barrier/kT), with that prefactor assumed, for a guest that is already at the start. It ignores the hop back, and so is no rate of diffusion. Neighbours lie within 0.45 Å of the sum of the two covalent radii. Charges and volumes are Bader's, and are null where the program warned of unstable basins at or beside the guest, and for Be, whose charges proved erratic. Moments are Hirshfeld's, and in a host that is otherwise no magnet a small one on the cell alone may be an artefact. atoms_near lists those within 3.6 Å of the guest, by their x, y and z from it in Å. band is at the one k-point, and gives each image's distance of the guest from its start in Å, and its energy in eV. Of the other bands, an unfinished one was usually stopped as too high, so its top is no saddle, and one to no well ends under 0.05 eV below its top. band's_warnings are the program's own codes. estimated_change_at_a_relaxed_volume_eV comes from the pressures and the bulk modulus, and isn't included in any value.", "lab_check": "This missed its check. It rests on three loose measurements of Cu's activation energy, with a mark of 25% on average. The last probably includes the energy of solution, and our mean top over the element is 58% under it. We found no value that we could use for amorphous Ta–N, Ta–Si–N, Ti–Si–N, W–N or a carbide. In 32 scored cases in metallic glasses the same barrier was on average 53% off, and too low in all. So these single hops' barriers and rates shouldn't be taken for those of long-range diffusion. No solution energy was checked.", "known_errors": "Sites differ, so in nitrides and carbides a case's mean solution energy has a standard error of about 0.24 eV (34% of its typical size), and its mean barrier one of 0.23 eV (18%). In other hosts those are 0.16 eV (26%) and 0.18 eV (16%). A missed path leaves a barrier too high, and a missed site leaves a solution energy too high and usually its barrier too low. A settling of the glass that no run exposed counts as binding, and leaves a solution energy too low. The later rounds of the search lowered the first round's top by over 0.1 eV in 161 of 791 voids. In 5% of hops the motion across the top is chiefly the host's, so the barrier of the guest's own step may differ. In 15 cases, a search twice as hard from another seed moved 90 solution energies by a mean of 0.24 eV (31% of their mean size): 22 down and 14 up by over 0.1 eV, and at worst by 2.0. It moved 88 barriers by a mean of 0.29 eV (22% of their mean size): 22 down and 24 up by over 0.1 eV, and at worst by 2.5. It moved those 15 cases' mean barriers by a mean of 0.16 eV (12% of their mean size). Going from the one k-point to the mesh moved 1309 barriers of voids and vacancies by a mean of 0.05 eV (5% of their mean size), and a 3×3×3 mesh then moved 16 voids' barriers by a mean of 0.02 eV (1% of their mean size). VASP's r²SCAN, on the same structures, differed from 23 barriers by a mean of 0.005 eV (0.5% of their mean size). The test of a top's order left 13 voids' barriers unchanged, 12 of them in metallic glasses. Three more, in trial cells of nitrides, gave no comparison, as the repeat found a lower start. No larger cell was tried.", "the_host": {"cells": "3 periodic cells with no surface, chosen from four or five for a low energy and no strong Bragg peak, though so small a cell can be partly ordered or demixed. Learned potentials quenched them from the melt (NEP89, under 1 GPa, at about 100 K/ps; PET-MAD-S 1.6 at about 200 K/ps), with springs to keep hot anions from pairing. The learned PET-MAD-S 1.6 annealed each briefly and kept whichever of 500 or more local disturbances, swaps of unlike atoms among them, lowered it, and r²SCAN relaxed it to about zero stress. Such a glass can still settle further, and a deposited film can be more porous, less pure or crystalline.", "atoms_in_a_cell": {"N": 56, "Nb": 56}, "in_r²SCAN_without_spin": {"density_g_cm3": 7.47, "one_cell's_rough_bulk_modulus_GPa": 240, "states_at_the_Fermi_level_per_eV_and_atom": 0.36, "mean_Bader_charges_e": {"N": -1.64, "Nb": 1.64}}}, "over_the_voids": {"top_over_the_element_eV": {"count": 6, "r²SCAN's_range": [5.97], "r²SCAN's_standard_error": 0.59, "methods'_agreement_beyond_0.05_eV": {"on_each_member's_sign": {"agree": 6, "disagree": 0}, "on_each_pair's_order": {"agree": 14, "disagree": 0, "too_close_to_tell": 1}}}}, "voids": [{"cell": 1, "top_over_the_element_eV": {"r²SCAN": 5.97, "PBEsol": 5.66, "RPBE": 5.87}, "in_r²SCAN": {"start's_distance_from_the_void_Å": 0.9, "at_the_start": {"neighbours": {"N": {"count": 2, "shortest_Å": 2.36, "mean_Å": 2.46}, "Nb": {"count": 10, "shortest_Å": 2.74, "mean_Å": 3.05}}, "charge_e": -0.48, "volume_Å³": 19.1, "moment_μB": 0.0, "atoms_near": "N 0.14 -2.18 -0.89; N -2.39 0.16 -0.91; N -0.46 2.23 -1.34; Nb -0.38 0.86 2.57; Nb 2.71 0.41 -0.57; Nb 1.84 -2.20 0.33; Nb -2.03 2.11 0.13; Nb 1.01 2.81 0.20; Nb 0.99 -1.23 -2.55; Nb -1.76 -1.87 -1.63; Nb -3.05 -0.72 0.86; N -2.45 0.93 2.02; N 3.04 -0.75 1.14; N -0.61 2.88 1.56; Nb -1.68 1.10 -2.69; Nb 1.07 1.76 -2.78; N -2.39 -2.62 0.24; N 1.32 -0.24 3.33"}, "host_atoms_displaced_over_1_Å_at_the_start": {"N": 2, "Nb": 1}, "rise_in_the_cell's_pressure_on_insertion_GPa": 1.24, "estimated_change_at_a_relaxed_volume_eV": {"solution_energy": -0.03, "barrier": -0.29}, "at_the_top": {"neighbours": {"N": {"count": 3, "shortest_Å": 2.08, "mean_Å": 2.33}, "Nb": {"count": 6, "shortest_Å": 2.51, "mean_Å": 2.67}}, "charge_e": -0.29, "volume_Å³": 17.0, "moment_μB": 0.0, "atoms_near": "N -1.97 -0.68 -0.04; N -0.99 2.11 -0.74; N -0.01 -0.36 2.45; Nb 1.20 2.19 -0.24; Nb 0.74 -2.30 -0.79; Nb 1.97 -0.65 1.52; Nb -1.72 0.39 -1.94; Nb -1.22 1.79 1.64; N -0.76 -1.58 -2.26; Nb -1.77 -1.78 1.71; N 2.84 1.06 0.56; N 2.66 -1.70 -0.34; N -0.79 -3.21 0.34; N 0.59 2.92 1.65; Nb -2.41 -2.34 -1.14"}, "moving_most_across_the_top": "Nb, 5.3 Å from the guest", "at_the_end": {"neighbours": {"N": {"count": 3, "shortest_Å": 2.08, "mean_Å": 2.3}, "Nb": {"count": 7, "shortest_Å": 2.54, "mean_Å": 2.77}}, "charge_e": -0.37, "volume_Å³": 17.2, "moment_μB": 0.0}, "jump_Å": 3.66, "neighbours_left_behind": 10, "other_atoms_that_moved_over_1_Å": ["Nb 1.1"], "band": [[0.0, 0.0], [0.1, 0.16], [0.1, 0.21], [0.2, 0.95], [0.2, 1.14], [1.5, 1.57], [2.5, 2.55], [2.9, 3.69], [3.2, 4.2], [3.5, 4.05], [3.7, 3.64]], "other_bands'_tops_eV": ["4.77 (unfinished)", "5.57 (unfinished)", "6.95 (unfinished)"], "moved_with_spin": false, "rise_in_the_cell's_pressure_from_start_to_top_GPa": 3.03}}, {"cell": 1, "top_over_the_element_eV": {"r²SCAN": 4.23, "PBEsol": 3.84, "RPBE": 4.09}, "in_r²SCAN": {"start's_distance_from_the_void_Å": 0.6, "at_the_start": {"neighbours": {"N": {"count": 2, "shortest_Å": 2.27, "mean_Å": 2.29}, "Nb": {"count": 8, "shortest_Å": 2.68, "mean_Å": 2.86}}, "charge_e": -0.52, "volume_Å³": 18.1, "moment_μB": 0.0, "atoms_near": "N -1.18 0.24 -1.92; N 1.42 -1.81 0.22; Nb 1.65 -0.41 2.08; Nb -1.56 -0.58 2.13; Nb -1.88 1.88 -0.65; Nb 1.29 2.50 0.45; Nb 0.53 1.48 -2.41; Nb 2.79 0.11 -0.81; N 1.54 -0.44 -2.47; Nb -0.57 -2.89 0.30; N -2.41 -1.73 0.53; N -0.15 2.90 -0.95; Nb -2.22 -1.46 -1.68; N -0.29 -2.44 -2.00; N 2.94 1.16 1.06; N -0.42 -2.56 2.32; N 0.10 -0.31 3.54; Nb 1.82 -2.57 -1.68"}, "host_atoms_displaced_over_1_Å_at_the_start": {"N": 1, "Nb": 1}, "rise_in_the_cell's_pressure_on_insertion_GPa": 1.78, "estimated_change_at_a_relaxed_volume_eV": {"solution_energy": -0.06, "barrier": -0.11}, "at_the_top": {"neighbours": {"Nb": {"count": 5, "shortest_Å": 2.54, "mean_Å": 2.63}}, "charge_e": -0.63, "volume_Å³": 20.1, "moment_μB": 0.0, "atoms_near": "Nb -1.39 -1.80 1.13; Nb 1.75 1.61 -0.89; Nb -1.65 0.85 -1.86; Nb 1.86 -1.57 1.04; Nb -1.10 1.88 1.74; N 0.09 1.88 -2.08; N 0.34 -1.42 2.56; N -2.10 -0.06 2.09; N -2.25 2.09 -0.14; N -0.92 -0.80 -2.94; N 3.20 0.14 0.03; N 1.67 -2.74 -0.83; N -2.06 -2.77 -0.58; Nb 0.77 0.42 -3.49"}, "moving_most_across_the_top": "the guest", "at_the_end": {"neighbours": {"N": {"count": 1, "shortest_Å": 2.58, "mean_Å": 2.58}, "Nb": {"count": 8, "shortest_Å": 2.53, "mean_Å": 2.85}}, "charge_e": -0.71, "volume_Å³": 18.7, "moment_μB": 0.0, "cell's_moment_μB": 0.5}, "jump_Å": 2.43, "neighbours_left_behind": 6, "other_atoms_that_moved_over_1_Å": ["N 1.4"], "band": [[0.0, 0.0], [0.0, 0.83], [0.4, 1.02], [1.5, 2.18], [2.1, 2.04], [2.3, 1.94], [2.4, 1.87]], "other_bands'_tops_eV": ["2.20", "4.32 (unfinished)", "4.37 (unfinished)"], "moved_with_spin": false, "rise_in_the_cell's_pressure_from_start_to_top_GPa": 1.25}}, {"cell": 2, "top_over_the_element_eV": {"PBEsol": 2.07, "RPBE": 2.51}, "host_settled_by_eV": {"r²SCAN": 0.12}, "in_r²SCAN": {"start's_distance_from_the_void_Å": 0.3, "at_the_start": {"neighbours": {"N": {"count": 4, "shortest_Å": 2.38, "mean_Å": 2.49}, "Nb": {"count": 8, "shortest_Å": 2.7, "mean_Å": 3.01}}, "charge_e": 0.1, "volume_Å³": 16.5, "moment_μB": 0.0}, "host_atoms_displaced_over_1_Å_at_the_start": {"N": 1}, "rise_in_the_cell's_pressure_on_insertion_GPa": 0.91, "estimated_change_at_a_relaxed_volume_eV": {"solution_energy": 0.02, "barrier": 0.0}, "at_the_top": {"neighbours": {"N": {"count": 3, "shortest_Å": 2.09, "mean_Å": 2.22}, "Nb": {"count": 5, "shortest_Å": 2.68, "mean_Å": 2.85}}, "charge_e": 0.25, "volume_Å³": 17.4, "moment_μB": 0.0, "atoms_near": "N -1.37 -0.99 1.24; N 1.84 0.19 -0.98; N -1.67 -0.07 -1.83; Nb 0.41 0.65 -2.56; Nb 0.13 -0.42 2.71; Nb 2.67 -0.39 0.87; N 1.74 1.03 2.05; Nb -2.42 -1.54 -0.43; N -1.86 1.81 1.44; Nb -2.54 1.70 -0.54; N 1.74 -1.67 2.39"}, "moving_most_across_the_top": "the guest", "at_the_end": {"neighbours": {"N": {"count": 2, "shortest_Å": 2.2, "mean_Å": 2.23}, "Nb": {"count": 8, "shortest_Å": 2.65, "mean_Å": 2.93}}, "charge_e": -0.17, "volume_Å³": 17.2, "moment_μB": 0.0}, "jump_Å": 2.88, "neighbours_left_behind": 7, "other_atoms_that_moved_over_1_Å": ["Nb 2.4"], "band": [[0.0, 0.0], [0.2, 0.13], [0.4, 0.36], [0.2, 0.49], [0.2, 0.49], [0.2, 0.34], [0.2, 0.31], [0.4, -0.01], [1.5, 0.77], [2.2, 0.47], [2.9, 0.01]], "band's_warnings": ["neb_end_point"], "other_bands'_tops_eV": ["0.85", "1.73", "2.59 (unfinished)", "4.89 (unfinished)"], "moved_with_spin": false, "rise_in_the_cell's_pressure_from_start_to_top_GPa": 0.29}}, {"cell": 2, "took_the_site_of_a_host_atom": "Nb", "doubts": ["Some of these results are doubtful; see the notes after them."], "top_over_the_element_eV": {"r²SCAN": 4.2, "PBEsol": 3.85, "RPBE": 4.15}, "host_settled_by_eV": {"r²SCAN": 1.06}, "in_r²SCAN": {"start's_distance_from_the_void_Å": 1.9, "at_the_start": {"neighbours": {"N": {"count": 2, "shortest_Å": 2.28, "mean_Å": 2.44}, "Nb": {"count": 8, "shortest_Å": 2.79, "mean_Å": 3.02}}, "charge_e": -0.21, "volume_Å³": 19.1, "moment_μB": 0.0}, "host_atoms_displaced_over_1_Å_at_the_start": {"Nb": 1}, "rise_in_the_cell's_pressure_on_insertion_GPa": 0.97, "estimated_change_at_a_relaxed_volume_eV": {"solution_energy": 0.03, "barrier": 0.0}, "at_the_top": {"neighbours": {"N": {"count": 3, "shortest_Å": 2.09, "mean_Å": 2.28}, "Nb": {"count": 7, "shortest_Å": 2.55, "mean_Å": 2.98}}, "charge_e": 0.12, "volume_Å³": 17.3, "moment_μB": 0.0, "atoms_near": "N -0.76 1.93 0.25; N 0.77 -1.82 0.97; N -0.86 -0.90 -2.22; Nb -0.08 -2.36 -0.98; Nb -2.07 1.05 -1.36; N 2.03 0.55 1.68; Nb 0.35 1.83 1.99; Nb 2.81 -1.11 0.48; Nb -1.76 -0.06 2.59; Nb 1.14 -0.87 2.92; N 1.91 2.35 -1.52; Nb 2.93 1.75 0.18; N 2.05 -2.57 -0.98"}, "moving_most_across_the_top": "the guest", "at_the_end": {"neighbours": {"N": {"count": 2, "shortest_Å": 2.18, "mean_Å": 2.21}, "Nb": {"count": 8, "shortest_Å": 2.56, "mean_Å": 2.92}}, "charge_e": -0.16, "volume_Å³": 16.9, "moment_μB": 0.0}, "jump_Å": 2.55, "neighbours_left_behind": 8, "other_atoms_that_moved_over_1_Å": [], "band": [[0.0, 0.0], [0.0, 0.23], [0.0, 0.19], [0.0, 0.29], [0.1, 0.8], [0.1, 0.8], [0.3, 1.01], [0.8, 1.94], [1.3, 2.85], [1.9, 3.33], [2.5, 3.08]], "other_bands'_tops_eV": ["6.06", "3.79 (unfinished)", "3.93 (unfinished)"], "moved_with_spin": false, "rise_in_the_cell's_pressure_from_start_to_top_GPa": 1.07}, "notes_on_the_results": {"doubts": ["The host settled by 1.1 eV around this guest, so its cell is no longer quite the one that other guests met."]}}, {"cell": 3, "doubts": ["Some of these results are doubtful; see the notes after them."], "top_over_the_element_eV": {"PBEsol": 1.71, "RPBE": 2.31}, "in_r²SCAN": {"start's_distance_from_the_void_Å": 2.3, "at_the_start": {"neighbours": {"N": {"count": 2, "shortest_Å": 2.39, "mean_Å": 2.5}, "Nb": {"count": 7, "shortest_Å": 2.71, "mean_Å": 2.92}}, "charge_e": -0.49, "volume_Å³": 21.3, "moment_μB": 0.0}, "host_atoms_displaced_over_1_Å_at_the_start": {"N": 5, "Nb": 1}, "rise_in_the_cell's_pressure_on_insertion_GPa": 1.44, "estimated_change_at_a_relaxed_volume_eV": {"solution_energy": -0.04, "barrier": 0.03}, "at_the_top": {"neighbours": {"N": {"count": 2, "shortest_Å": 2.13, "mean_Å": 2.25}, "Nb": {"count": 7, "shortest_Å": 2.73, "mean_Å": 2.92}}, "charge_e": 0.02, "volume_Å³": 16.3, "moment_μB": 0.0}, "moving_most_across_the_top": "N, 2.1 Å from the guest", "at_the_end": {"neighbours": {"N": {"count": 2, "shortest_Å": 2.29, "mean_Å": 2.31}, "Nb": {"count": 8, "shortest_Å": 2.69, "mean_Å": 2.98}}, "charge_e": -0.12, "volume_Å³": 17.0, "moment_μB": 0.0}, "jump_Å": 2.01, "neighbours_left_behind": 5, "other_atoms_that_moved_over_1_Å": ["N 2.3", "Nb 1.2"], "band": [[0.0, 0.0], [0.1, 0.18], [0.4, 0.54], [0.6, 0.68], [1.2, 0.77], [1.5, 0.69], [1.7, 0.69], [1.9, 0.91], [2.0, 1.29], [2.0, 0.82], [2.0, 0.53]], "other_bands'_tops_eV": ["2.50", "3.00 (unfinished)"], "moved_with_spin": false, "rise_in_the_cell's_pressure_from_start_to_top_GPa": -0.76}, "notes_on_the_results": {"doubts": ["The motion across the top is chiefly that of other atoms, so the barrier of the hopping atom's own step may differ."]}}, {"cell": 3, "doubts": ["Some of these results are doubtful; see the notes after them."], "in_r²SCAN": {"start's_distance_from_the_void_Å": 1.1, "at_the_start": {"neighbours": {"N": {"count": 1, "shortest_Å": 2.27, "mean_Å": 2.27}, "Nb": {"count": 9, "shortest_Å": 2.7, "mean_Å": 3.0}}, "charge_e": -0.38, "volume_Å³": 18.4, "moment_μB": 0.0}, "host_atoms_displaced_over_1_Å_at_the_start": {"N": 1, "Nb": 1}, "rise_in_the_cell's_pressure_on_insertion_GPa": 1.75, "estimated_change_at_a_relaxed_volume_eV": {"solution_energy": -0.06, "barrier": -0.06}, "at_the_top": {"neighbours": {"N": {"count": 2, "shortest_Å": 2.18, "mean_Å": 2.34}, "Nb": {"count": 9, "shortest_Å": 2.71, "mean_Å": 3.04}}, "charge_e": -0.12, "volume_Å³": 17.5, "moment_μB": 0.0}, "moving_most_across_the_top": "N, 4.2 Å from the guest", "at_the_end": {"neighbours": {"N": {"count": 3, "shortest_Å": 2.3, "mean_Å": 2.35}, "Nb": {"count": 8, "shortest_Å": 2.68, "mean_Å": 3.02}}, "charge_e": -0.03, "volume_Å³": 16.9, "moment_μB": 0.0}, "jump_Å": 2.71, "neighbours_left_behind": 6, "other_atoms_that_moved_over_1_Å": ["N 1.4", "N 1.4", "Nb 1.4", "Nb 1.4", "N 1.4", "N 1.1"], "band": [[0.0, 0.0], [0.1, 0.21], [0.2, 0.1], [0.2, 0.46], [0.3, -0.01], [0.2, -0.29], [0.2, -0.34], [1.0, 0.15], [2.3, 0.2], [2.7, 0.07], [2.7, 0.08]], "band's_warnings": ["neb_end_point"], "other_bands'_tops_eV": ["0.47", "0.65 (unfinished)", "2.24 (unfinished)", "2.50 (unfinished)", "3.33 (unfinished)"], "moved_with_spin": false, "rise_in_the_cell's_pressure_from_start_to_top_GPa": 0.72}, "notes_on_the_results": {"doubts": ["The motion across the top is chiefly that of other atoms, so the barrier of the hopping atom's own step may differ.", "Between its ends the band dips 0.3 eV below both, so the barrier isn't that of leaving the lowest state on the way."]}}], "run_times": ["a search for paths on the learned potential PET-MAD-S 1.6 (113 atoms): 5,030 s on 16 vCPUs (AMD EPYC).", "r²SCAN relaxations and elastic bands in our DFT code, for a guest in a void, 17 runs (113 atoms): 30 to 140 s each on one H100.", "searches for saddles and their ends with a learned potential, and not DFT, 8 runs (113 atoms): 22 to 109 s each on one shared H100.", "searches for lower electronic states, and single points in r²SCAN, PBEsol and RPBE, in our DFT code, 8 runs (112 to 113 atoms): 26 to 115 s each on one H100.", "a search for paths on the learned potential PET-MAD-S 1.6, 3 runs (113 atoms): 1,376 to 2,122 s each on 4 vCPUs (AMD EPYC, Intel Xeon).", "r²SCAN relaxation of an element's crystal in our DFT code (1 atoms): 8 s on 8 vCPUs (AMD EPYC).", "PBEsol relaxation of an element's crystal in our DFT code (1 atoms): 6 s on 8 vCPUs (AMD EPYC).", "RPBE relaxation of an element's crystal in our DFT code (1 atoms): 7 s on 8 vCPUs (AMD EPYC).", "searches for lower electronic states, and single points in r²SCAN, PBEsol and RPBE, in our DFT code, 3 runs (112 atoms): 28 to 33 s each on one H200."]}